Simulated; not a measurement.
{"series": "the reactions of one O vacancy (at O216, a vacancy of O) in a stack of SiO₂ on Si(001) (model 2), by the reagent", "what_changes": "the reagent", "about": "These values are gathered from the members' own records, and the series may have further members that aren't given here. A pair of members is compared in the methods that have both. The methods disagree on it if two put it in opposite orders, each by more than any stated margin, and it's otherwise too close to tell if one is within that margin. Signs are counted likewise. A percentage is null where the mean size is within the margin. Agreement between methods doesn't show that they're right.", "quantities": [{"quantity": "the barrier from the start, in eV", "methods_and_checks": [{"for": ["H that leaves"], "about": "Plane-wave PAW DFT, with waves that fade out about a cutoff of 510 eV and end at 561, the one k-point (¼, ¼, ¼) and 0.01 eV of Gaussian smearing. A learned potential proposed each route, and r²SCAN and HSE06 each relaxed its ends and its elastic band, unless a member's note says otherwise. The other hybrids are single points on HSE06's path, and the other functionals on r²SCAN's. Each member has its own lowest route, so the partner atoms can differ, as well as what the series changes. A route has a start and an end. Each is this route's own local minimum, with the reactants or the products side by side, and their lowest form can lie well under it. Against 10 measured activation energies of H₂'s reaction with dangling bonds and of the H's loss, with zero-point terms, HSE06 was 0.35 eV off on average (16% of their size). That missed our marks, but beat predicting no change between like cases. The others' mean misses were: HISS 0.36 eV (17%), r²SCAN 0.39 eV (18%). At the Si and Ge of a channel, its barriers counted from H₂ in the gas were on average 0.33 eV too low (21%), and its energies to free an H atom 0.48 eV too high (18%). Some of the measured barriers count from H₂ dissolved in the oxide, which could move that first error by 0.1 eV (6%) either way. Those are all in Si, SiGe, SiC or SiO₂, and no other material's, passivant's or step's energy was checked."}, {"for": ["H₂O"], "about": "Plane-wave PAW DFT, with waves that fade out about a cutoff of 510 eV and end at 561, the one k-point (¼, ¼, ¼) and 0.01 eV of Gaussian smearing. A learned potential proposed each route, and r²SCAN and HSE06 each relaxed its ends and its elastic band, unless a member's note says otherwise. The other hybrids are single points on HSE06's path, and the other functionals on r²SCAN's. Each member has its own lowest route, so the partner atoms can differ, as well as what the series changes. A route has a start and an end. Each is this route's own local minimum, with the reactants or the products side by side, and their lowest form can lie well under it. A site alone was relaxed once from the clean stack's structure, with no search for lower forms. Against 10 measured activation energies of H₂'s reaction with dangling bonds and of the H's loss, with zero-point terms, HSE06 was 0.35 eV off on average (16% of their size). That missed our marks, but beat predicting no change between like cases. The others' mean misses were: HISS 0.36 eV (17%), r²SCAN 0.39 eV (18%). At the Si and Ge of a channel, its barriers counted from H₂ in the gas were on average 0.33 eV too low (21%), and its energies to free an H atom 0.48 eV too high (18%). Some of the measured barriers count from H₂ dissolved in the oxide, which could move that first error by 0.1 eV (6%) either way. Those are all in Si, SiGe, SiC or SiO₂, and no other material's, passivant's or step's energy was checked."}], "members": [{"member": "H that leaves", "note": "The step is Si–H–Si → Si–Si + H on a nearby anion, in a cell of charge +1. In r²SCAN another route's end, with the products placed otherwise, lies 0.59 eV under this one's, so the barrier from there is that much higher.", "HSE06": 2.42, "HISS": 2.67, "r²SCAN": 2.44}, {"member": "H₂O", "note": "The step is Si–Si + H₂O → Si–OH + H–Si. In HSE06 and r²SCAN an atom over 5 Å away moves by over 0.4 Å between the ends, so the energies may include a change in the stack itself.", "HSE06": 1.33, "HISS": 1.38, "r²SCAN": 1.34, "r²SCAN+rVV10": 1.35, "RPBE": 1.47}], "agreement": {"margin": 0.05, "all methods": {"on_each_member's_sign": {"agree": 2, "disagree": 0}, "on_each_pair's_order": {"agree": 1, "disagree": 0}}, "HISS against HSE06": {"on_each_member's_sign": {"agree": 2, "disagree": 0}, "on_each_pair's_order": {"agree": 1, "disagree": 0}, "mean_difference": 0.15, "mean_absolute_difference_as_percent_of_the_mean_size": 8.0, "mean_absolute_difference_in_changes_between_members_as_percent_of_their_mean_size": 18.3}, "r²SCAN against HSE06": {"on_each_member's_sign": {"agree": 2, "disagree": 0}, "on_each_pair's_order": {"agree": 1, "disagree": 0}, "mean_difference": 0.015, "mean_absolute_difference_as_percent_of_the_mean_size": 0.8, "mean_absolute_difference_in_changes_between_members_as_percent_of_their_mean_size": 0.9}}}, {"quantity": "the reverse barrier, in eV", "methods_and_checks": [{"for": ["H that leaves"], "about": "Plane-wave PAW DFT, with waves that fade out about a cutoff of 510 eV and end at 561, the one k-point (¼, ¼, ¼) and 0.01 eV of Gaussian smearing. A learned potential proposed each route, and r²SCAN and HSE06 each relaxed its ends and its elastic band, unless a member's note says otherwise. The other hybrids are single points on HSE06's path, and the other functionals on r²SCAN's. Each member has its own lowest route, so the partner atoms can differ, as well as what the series changes. A route has a start and an end. Each is this route's own local minimum, with the reactants or the products side by side, and their lowest form can lie well under it. Against 10 measured activation energies of H₂'s reaction with dangling bonds and of the H's loss, with zero-point terms, HSE06 was 0.35 eV off on average (16% of their size). That missed our marks, but beat predicting no change between like cases. The others' mean misses were: HISS 0.36 eV (17%), r²SCAN 0.39 eV (18%). At the Si and Ge of a channel, its barriers counted from H₂ in the gas were on average 0.33 eV too low (21%), and its energies to free an H atom 0.48 eV too high (18%). Some of the measured barriers count from H₂ dissolved in the oxide, which could move that first error by 0.1 eV (6%) either way. Those are all in Si, SiGe, SiC or SiO₂, and no other material's, passivant's or step's energy was checked."}, {"for": ["H₂O"], "about": "Plane-wave PAW DFT, with waves that fade out about a cutoff of 510 eV and end at 561, the one k-point (¼, ¼, ¼) and 0.01 eV of Gaussian smearing. A learned potential proposed each route, and r²SCAN and HSE06 each relaxed its ends and its elastic band, unless a member's note says otherwise. The other hybrids are single points on HSE06's path, and the other functionals on r²SCAN's. Each member has its own lowest route, so the partner atoms can differ, as well as what the series changes. A route has a start and an end. Each is this route's own local minimum, with the reactants or the products side by side, and their lowest form can lie well under it. A site alone was relaxed once from the clean stack's structure, with no search for lower forms. Against 10 measured activation energies of H₂'s reaction with dangling bonds and of the H's loss, with zero-point terms, HSE06 was 0.35 eV off on average (16% of their size). That missed our marks, but beat predicting no change between like cases. The others' mean misses were: HISS 0.36 eV (17%), r²SCAN 0.39 eV (18%). At the Si and Ge of a channel, its barriers counted from H₂ in the gas were on average 0.33 eV too low (21%), and its energies to free an H atom 0.48 eV too high (18%). Some of the measured barriers count from H₂ dissolved in the oxide, which could move that first error by 0.1 eV (6%) either way. Those are all in Si, SiGe, SiC or SiO₂, and no other material's, passivant's or step's energy was checked."}], "members": [{"member": "H that leaves", "note": "The step is Si–H–Si → Si–Si + H on a nearby anion, in a cell of charge +1. In r²SCAN another route's end, with the products placed otherwise, lies 0.59 eV under this one's, so the barrier from there is that much higher.", "HSE06": 1.28, "HISS": 1.37, "r²SCAN": 1.21}, {"member": "H₂O", "note": "The step is Si–Si + H₂O → Si–OH + H–Si. In HSE06 and r²SCAN an atom over 5 Å away moves by over 0.4 Å between the ends, so the energies may include a change in the stack itself.", "HSE06": 3.02, "HISS": 3.38, "r²SCAN": 3.01, "r²SCAN+rVV10": 2.97, "RPBE": 2.58}], "agreement": {"margin": 0.05, "all methods": {"on_each_member's_sign": {"agree": 2, "disagree": 0}, "on_each_pair's_order": {"agree": 1, "disagree": 0}}, "HISS against HSE06": {"on_each_member's_sign": {"agree": 2, "disagree": 0}, "on_each_pair's_order": {"agree": 1, "disagree": 0}, "mean_difference": 0.225, "mean_absolute_difference_as_percent_of_the_mean_size": 10.5, "mean_absolute_difference_in_changes_between_members_as_percent_of_their_mean_size": 15.5}, "r²SCAN against HSE06": {"on_each_member's_sign": {"agree": 2, "disagree": 0}, "on_each_pair's_order": {"agree": 1, "disagree": 0}, "mean_difference": -0.04, "mean_absolute_difference_as_percent_of_the_mean_size": 1.9, "mean_absolute_difference_in_changes_between_members_as_percent_of_their_mean_size": 3.4}}}, {"quantity": "the reaction energy, in eV", "methods_and_checks": [{"for": ["H that leaves"], "about": "Plane-wave PAW DFT, with waves that fade out about a cutoff of 510 eV and end at 561, the one k-point (¼, ¼, ¼) and 0.01 eV of Gaussian smearing. A learned potential proposed each route, and r²SCAN and HSE06 each relaxed its ends and its elastic band, unless a member's note says otherwise. The other hybrids are single points on HSE06's path, and the other functionals on r²SCAN's. Each member has its own lowest route, so the partner atoms can differ, as well as what the series changes. A route has a start and an end. Each is this route's own local minimum, with the reactants or the products side by side, and their lowest form can lie well under it. Against 10 measured activation energies of H₂'s reaction with dangling bonds and of the H's loss, with zero-point terms, HSE06 was 0.35 eV off on average (16% of their size). That missed our marks, but beat predicting no change between like cases. The others' mean misses were: HISS 0.36 eV (17%), r²SCAN 0.39 eV (18%). At the Si and Ge of a channel, its barriers counted from H₂ in the gas were on average 0.33 eV too low (21%), and its energies to free an H atom 0.48 eV too high (18%). Some of the measured barriers count from H₂ dissolved in the oxide, which could move that first error by 0.1 eV (6%) either way. Those are all in Si, SiGe, SiC or SiO₂, and no other material's, passivant's or step's energy was checked."}, {"for": ["H₂O"], "about": "Plane-wave PAW DFT, with waves that fade out about a cutoff of 510 eV and end at 561, the one k-point (¼, ¼, ¼) and 0.01 eV of Gaussian smearing. A learned potential proposed each route, and r²SCAN and HSE06 each relaxed its ends and its elastic band, unless a member's note says otherwise. The other hybrids are single points on HSE06's path, and the other functionals on r²SCAN's. Each member has its own lowest route, so the partner atoms can differ, as well as what the series changes. A route has a start and an end. Each is this route's own local minimum, with the reactants or the products side by side, and their lowest form can lie well under it. A site alone was relaxed once from the clean stack's structure, with no search for lower forms. Against 10 measured activation energies of H₂'s reaction with dangling bonds and of the H's loss, with zero-point terms, HSE06 was 0.35 eV off on average (16% of their size). That missed our marks, but beat predicting no change between like cases. The others' mean misses were: HISS 0.36 eV (17%), r²SCAN 0.39 eV (18%). At the Si and Ge of a channel, its barriers counted from H₂ in the gas were on average 0.33 eV too low (21%), and its energies to free an H atom 0.48 eV too high (18%). Some of the measured barriers count from H₂ dissolved in the oxide, which could move that first error by 0.1 eV (6%) either way. Those are all in Si, SiGe, SiC or SiO₂, and no other material's, passivant's or step's energy was checked."}], "members": [{"member": "H that leaves", "note": "The step is Si–H–Si → Si–Si + H on a nearby anion, in a cell of charge +1. In r²SCAN another route's end, with the products placed otherwise, lies 0.59 eV under this one's, so the barrier from there is that much higher.", "HSE06": 1.14, "HISS": 1.3, "r²SCAN": 1.23}, {"member": "H₂O", "note": "The step is Si–Si + H₂O → Si–OH + H–Si. In HSE06 and r²SCAN an atom over 5 Å away moves by over 0.4 Å between the ends, so the energies may include a change in the stack itself.", "HSE06": -1.7, "HISS": -1.99, "r²SCAN": -1.68, "r²SCAN+rVV10": -1.62, "RPBE": -1.11}], "agreement": {"margin": 0.05, "all methods": {"on_each_member's_sign": {"agree": 2, "disagree": 0}, "on_each_pair's_order": {"agree": 1, "disagree": 0}}, "HISS against HSE06": {"on_each_member's_sign": {"agree": 2, "disagree": 0}, "on_each_pair's_order": {"agree": 1, "disagree": 0}, "mean_difference": -0.065, "mean_absolute_difference_as_percent_of_the_mean_size": 15.8, "mean_absolute_difference_in_changes_between_members_as_percent_of_their_mean_size": 15.8}, "r²SCAN against HSE06": {"on_each_member's_sign": {"agree": 2, "disagree": 0}, "on_each_pair's_order": {"agree": 1, "disagree": 0}, "mean_difference": 0.055, "mean_absolute_difference_as_percent_of_the_mean_size": 3.9, "mean_absolute_difference_in_changes_between_members_as_percent_of_their_mean_size": 2.5}}}]}